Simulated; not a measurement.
{"formula": "VOCl", "space_group": "Pmmn", "property": "relaxed structure and ground state", "method": {"name": "optB88-vdW", "program": "VASP 6.6.1", "in_general": "The crystal is relaxed with density functional theory in VASP, a plane-wave PAW code, using optB88-vdW, a nonlocal van der Waals functional, with spin. DFT starts from a learned potential's guess (PET-MAD or PET-OMat) where that lies near the starting structure, and from the starting structure too where the guess goes far. A few collinear magnetic orders are tried wherever a moment survives, and the relaxation keeps the starting symmetry unless such an order lowers it. All this is at 0 K, for perfectly ordered crystals, without zero-point energy, spin–orbit coupling or a Hubbard U. VASP gives the energies, forces and stresses, and our own optimiser moves the atoms and the cell, with the stress corrected for the finite cutoff.", "caveats": ["This functional's exchange is a GGA's, which makes a magnetic insulator's gap far too narrow, or closes it. In our test rev-vdW-DF2 gave NiCl₂ 1.0 eV, where HSE06 gave 4.2.", "The ground state's runs didn't search the filling of the open d or f shell, so a state of lower energy, perhaps with a gap, may have been missed."]}, "notes": ["This functional's exchange is a GGA's, which makes a magnetic insulator's gap far too narrow, or closes it. In our test rev-vdW-DF2 gave NiCl₂ 1.0 eV, where HSE06 gave 4.2."], "structure": {"origin_choice": 2, "cell": {"a": 3.297, "b": 3.741, "c": 7.904}, "sites": [["V", "2a", 0.25, 0.25, 0.1178], ["O", "2b", 0.25, 0.75, 0.0517], ["Cl", "2b", 0.25, 0.75, 0.6689]], "relaxed_in": "optB88-vdW", "starting_structure": "a measured one from the Crystallography Open Database", "before_relaxation": {"space_group": "Pmmn", "origin_choice": 2, "cell": {"a": 3.3, "b": 3.78, "c": 7.91}, "sites": [["V", "2a", 0.25, 0.25, 0.1148], ["O", "2b", 0.25, 0.75, 0.0458], ["Cl", "2b", 0.25, 0.75, 0.6721]]}}, "values": {"volume_Å3_per_atom": 16.25, "density_g_per_cm3": 3.49, "formation_energy_eV_per_atom": -2.059, "band_gap_eV": 0.0, "magnetic_order": "antiferromagnetic", "net_spin_moment_μB_per_formula_unit": 0.0, "largest_atomic_spin_moment_μB": 1.47}, "measured": ["Measured at an unlisted temperature: a = 3.300 Å, b = 3.780 Å and c = 7.910 Å (Haase and Brauer, Acta Crystallographica B 31, 2521, 1975; COD 2106692). The relaxed volume is 1.2% smaller. In the measured cell, the relaxed fractional coordinates put every atom within 0.05 Å of its measured place."], "notes_on_the_results": {"notes": ["Relaxed VOCl: space group Pmmn, 6 atoms in the primitive cell, 16.25 Å³ per atom, 3.49 g/cm³", "Neighbours: V has 4 O (2 at 1.94 and 2 at 2.12 Å) and 2 Cl at 2.36 Å [VO₄Cl₂ octahedron, angles 80 to 102°]. O has 4 V (2 at 1.94 and 2 at 2.12 Å). Cl has 2 V at 2.36 Å (89° apart). The shortest V–V distance is 3.11 Å.", "The strongest bonds, judged by their lengths, form layers, and the shortest contact between those is Cl–Cl at 3.65 Å.", "DFT ends in this structure both from the starting structure and from a learned potential's guess.", "Formation energy: −2.059 eV per atom, from bcc V (space group Im-3m), O₂ molecules and Cl₂ molecules.", "Magnetism: undecided, since the lowest states are too close to rank with confidence. One has a net moment of 2.0 μB per formula unit, and the results here are for another, which is antiferromagnetic, with no net moment. Spins are opposed in 1/4 of the V–V pairs at 3.11 Å and in half at 3.30 Å. The spins form (102) layers 2.5 Å apart, two up and two down. The pairs that O bridges at over 140° are V–O–V at 3.74 Å (149°), all parallel. The moments within atomic spheres, whose radii are about 0.4 of each atom's shortest bond and so grow with it, are V ±1.46, O ±0.03 μB.", "This is the lowest state found from nine collinear starts. On the structure relaxed from parallel spins, rougher runs with fewer k-points give the states these energies in meV per V, by the share of V–V pairs that are opposed: parallel, 0; none at 3.11 Å, none at 3.75 Å and all at 6.50 Å, +0.6; this order (1/4 at 3.11 Å, none at 3.75 Å and 3/4 at 6.50 Å), +4.6; all at 3.11 Å, none at 3.75 Å and all at 6.50 Å, +12.9; half at 3.11 Å, all at 3.75 Å and half at 6.50 Å, +39. With each relaxed and with the full k-points, this state lies 2.8 meV per V below parallel spins. The list leaves out further states, from +13.3 up.", "This order strains the crystal by up to 0.2% and shifts atoms by up to 0.05 Å, which is averaged out in the structure above. Before that averaging, half of V has 4 O (2 at 1.94, 1 at 2.10 and 1 at 2.12 Å) and half has 4 O (2 at 1.94, 1 at 2.13 and 1 at 2.15 Å).", "Band gap (optB88-vdW): none, so it is a metal. The density of states at the Fermi level, averaged over about 0.1 eV, is 0.67 per eV per atom."]}, "run_times": {"this_calculation": ["VASP, optB88-vdW single point, 11 runs (light settings): from 32 s (6 atoms, 144 k-points) to 3.3 min (12 atoms, 72 k-points, spin-polarised) on 16 vCPUs (AMD EPYC), summing to 16 min.", "VASP, optB88-vdW single point, 2 runs (24 atoms, 32 k-points, spin-polarised, light settings): 4.4 to 4.5 min each on 32 vCPUs.", "The learned potential PET-OMat, finite-difference Hessian to precondition DFT's relaxation, 8 runs: from 9 s (6 atoms) to 12 s (24 atoms) on 4 vCPUs (AMD EPYC), summing to 81 s.", "VASP, optB88-vdW relaxation, 6 runs (spin-polarised): from 3.2 min (6 atoms, 80 k-points, 5 steps) to 15 min (12 atoms, 256 k-points, 3 steps) on 16 vCPUs, summing to 46 min.", "VASP, optB88-vdW relaxation, 2 runs (24 atoms, spin-polarised): 39 min (128 k-points, 3 steps) and 45 min (56 k-points, 8 steps) on 32 vCPUs.", "VASP, optB88-vdW single point with band energies (24 atoms, 128 k-points, bands at 116 k-points, spin-polarised): 47 min on 32 vCPUs (AMD EPYC).", "Together these used 91 vCPU-hours."]}}